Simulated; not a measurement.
{"formula": "Pd7Se2", "space_group": "P2_1/c", "property": "electron–phonon coupling and superconductivity", "method": {"name": "Harmonic phonons and their coupling to the electrons by linear response in PBEsol, without spin–orbit coupling, and then the isotropic Eliashberg equations, with an assumed μ* of 0.13, the conventional value (arXiv:cond-mat/9604124), which we take at the phonons' root mean square energy", "program": "dft", "known_error": "In our tests on 33 superconductors, which were without spin–orbit coupling, it missed the measured transition temperatures by a factor of about two on average, and 19 values of λ that are inferred from experiment by a factor of 1.4."}, "notes": ["The mesh of phonons stands for a supercell 11 Å wide. The electrons' smearing of 0.4 eV, with which the phonons were calculated, can hide a weak charge-density wave. For the sums over the Fermi surface, the phonons and their coupling were interpolated onto a much denser mesh.", "A transition temperature of zero means that none was found down to 0.1 K.", "Our own script gets the gap at 0 K, which is Δ and not 2Δ, from the isotropic transition by Mitrović's fit, the coherence length from that gap, and the penetration depth from λ and the plasma energy, as means over directions for a crystal without defects.", "It's in PBEsol since the DFT code's linear response in r²SCAN could have outlasted the time that we give a run."], "caution": "Some of these results are doubtful; see the notes after them.", "structure": {"cell": {"a": 5.596, "b": 5.372, "c": 9.485, "beta": 93.62}, "sites": [["Pd", "2a", 0, 0, 0], ["Pd", "4e", 0.0708, 0.1547, 0.2926], ["Pd", "4e", 0.2955, 0.0816, 0.5738], ["Pd", "4e", 0.4696, 0.5985, 0.6498], ["Se", "4e", 0.2733, 0.7281, 0.8787]], "relaxed_in": "r²SCAN", "starting_structure": "a measured one from the Crystallography Open Database"}, "values": {"electron_phonon_coupling_lambda": 0.4, "lambda_by_the_element_that_moves": {"Pd": 0.33, "Se": 0.07}, "three_lowest_branches_share_of_lambda_percent": 21, "most_strongly_coupled_share_of_the_zone_that_gives_half_of_lambda_percent": 46, "superconducting_temperature_K": 0.18, "superconducting_temperature_at_other_mu_star_K": {"0.10": 0.43, "0.16": 0}, "superconducting_temperature_anisotropic_K": 0.2, "superconducting_temperature_by_mcmillans_formula_K": 0.22, "superconducting_temperature_by_allen_and_dynes_formula_K": 0.22, "superconducting_gap_meV": 0.028, "london_penetration_depth_nm": 99, "coherence_length_nm": 1400, "sommerfeld_coefficient_with_phonon_enhancement_mJ_per_K2_per_mol_of_formula_units": 14, "states_of_both_spins_at_fermi_level_per_eV_per_atom": 0.47, "plasma_energy_eV": 2.4, "root_mean_square_fermi_speed_1e6_m_per_s": 0.26, "coupling_weighted_logarithmic_mean_phonon_energy_meV": 9.9, "coupling_weighted_root_mean_square_phonon_energy_meV": 13, "lambda_times_mean_square_phonon_energy_meV2": 70, "phonon_energy_below_which_half_of_lambda_lies_meV": 10, "highest_phonon_energy_meV": 29}, "ground_state": {"method": "r²SCAN", "program": "dft", "energy_above_hull_meV_per_atom": 17, "magnetic_order": "none"}, "notes_on_the_results": {"notes": ["The values aren't for the structure given, but for the one to which it relaxes again in PBEsol, where its volume is 3.1% smaller.", "The anisotropic transition temperature is from equations that let the gap vary over the Fermi surface, and follow the density of states away from the Fermi level. At a quarter of that temperature, the middle 90% of the states at the Fermi level have gaps of 0.024 to 0.037 meV, a spread of 45% of their mean. With a transition under 1 K, that spread is unsure, and isn't among the values.", "With an eighth of the points on the mesh for the Fermi surface, λ comes out 3% lower, and the transition within 0.1 K. The full mesh's density of states is within 3% of the converged one. The phonons' own mesh wasn't refined. The phonons were calculated directly at none of the wavevectors that would double the primitive cell, so an instability there could be missed."]}, "run_times": {"this_property": ["PBEsol single point (18 atoms, 36 k-points): 11 s on 4 vCPUs (AMD EPYC).", "PBEsol single point (18 atoms, 336 k-points): 20 s on 16 vCPUs (AMD EPYC).", "PBEsol relaxation (18 atoms, 150 k-points, 7 steps): 23 s on 16 vCPUs (AMD EPYC).", "PBEsol DFPT electron–phonon coupling with its ground state, Boltzmann resistivity and Eliashberg equations (18 atoms, 243 k-points, 9-point q-mesh, 4,608-point fine k- and q-mesh): 12 h on 60 vCPUs (Intel Xeon).", "Together these used 717 vCPU-hours."]}}